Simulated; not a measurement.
{"formula": "CdSb", "space_group": "Pbca", "property": "the elastic constants, and the bulk, shear and Young's moduli", "method": {"name": "small strains, starting from the crystal as relaxed in LDA", "program": "our DFT code", "run_in": "LDA", "as_run": ["Our DFT code strained the relaxed crystal, in LDA."], "in_general": "The cell is strained slightly along each independent direction, its atoms are relaxed, and the elastic constants are read from the stresses, in the ground state's own method and magnetic order. The moduli are Hill's means for a dense polycrystal at 0 K. They say how a perfect crystal gives at first, and nothing of when it yields or breaks. Our DFT code, VASP or ABINIT gives the forces and stresses, and our own scripts fit the constants to them. Outside our DFT code they also relax the atoms, and they correct VASP's stress for its cutoff."}, "notes": ["Our DFT code strained the relaxed crystal, in LDA."], "values": {"bulk_modulus_in_GPa": 53, "shear_modulus_in_GPa": 22, "Young's_modulus_in_GPa": 57}, "structure": {"cell": {"a": 6.378, "b": 8.139, "c": 8.447}, "sites": [["Cd", "8c", 0.0438, 0.117, 0.1318], ["Sb", "8c", 0.1398, 0.576, 0.895]], "relaxed_in": "LDA", "starting_structure": "a measured one from the Crystallography Open Database"}, "notes_on_the_results": {"notes": ["Elastic constants in GPa (atoms relaxed under strains of about 1%, x along a and y in the plane of a and b): C₁₁ = 79.1, C₁₂ = 40.2, C₁₃ = 34.7, C₂₂ = 90.9, C₂₃ = 37.9, C₃₃ = 82.8, C₄₄ = 14.1, C₅₅ = 26.9, C₆₆ = 23.1.", "A polycrystal, by Hill's mean: bulk modulus 53.0 GPa, shear modulus 21.6 GPa, Young's modulus 57.1 GPa, Poisson's ratio 0.32."]}, "run_times": {"this_calculation": ["Our DFT code, LDA relaxation in a fixed cell for the elastic constants, 7 runs (16 atoms, 792 k-points): from 54 s (3 steps) to 6.8 min (5 steps) on 16 vCPUs, summing to 25 min.", "Our DFT code, LDA single point for the elastic constants (16 atoms, 792 k-points): 30 s on 16 vCPUs (AMD EPYC).", "Together these used 6.9 vCPU-hours."]}}